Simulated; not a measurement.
{"step": "NH2N* → NH2* + N*", "face": "Ru(10-15)", "about": "Part of a network of reactions for the thermal atomic layer deposition of Ru on itself. The slab was cut from the crystal at rev-vdW-DF2's lattice (a = 2.711, c = 4.276 Å), and is 7.2 Å thick, with its lowest 50% of atoms held. It has narrow (0001) terraces, between steps of both close-packed sorts. In rev-vdW-DF2's tests of this slab with Cl, CO and an adatom, a finer k-mesh than the energies' moved an energy of adsorption by up to 0.01 eV (0.6%), a wider cell (where the site was the same) by 0.01 eV (0.6%), and more held layers by 0.13 eV (7.0%), where the percentages are of those energies' mean size.", "method": "Plane-wave PAW DFT in our DFT code. rev-vdW-DF2 made the structures and vibrations, from starts that learned potentials proposed, and r²SCAN+rVV10, optB88-vdW and RPBE are single points on those structures. optB88-vdW is close kin to rev-vdW-DF2, so their agreement shows little, and RPBE has no dispersion, so it binds large fragments too weakly. A star marks what is adsorbed. Each fragment is alone in its cell on a clean face, where a film that grows is crowded and rough. Energies are electronic, with no zero-point energy unless they say so. The slab is Ru80, with its lowest 40 atoms held, in a cell of 1.35 nm² by 22.5 Å, with a dipole correction. Its k-mesh is 2×2 shifted for structures and 3×3 for energies, which are extrapolated from a Gaussian smearing of 0.2 eV. Each energy had a search for lower electronic states. rev-vdW-DF2's also tested for a magnet, and the other methods have spin only where it found one. Wavenumbers are with the slab held still, so by the reduced mass the stretch of a bond to one of its atoms is too low, by up to about half where that atom is much the lighter. Reactants and products are each at their lowest found, and apart, from runs that aren't among those timed here. Atoms count as bonded within 1.22 times the sum of their covalent radii plus 0.1 Å, and hollows of different stacking aren't told apart.", "search": "The learned potential PET-MAD began 18 scans and 40 guesses with the bonds half made, and refined the lowest, which it also tried at 24 other places. Another learned potential climbed from 32 copies of the lowest tops. DFT tried 4 of the lowest paths, and a lower one may exist. Moves between sites and conformers are taken to be faster than the step. One calculator jumped between all these structures, which is the likely cause of any warning on its trajectory's energy.", "known_errors": ["Against 15 barriers of small molecules on Ru, Rh, Ir and NiAl, derived from measurements (three are those of functionals that match molecular beams, one of them RPBE), the mean absolute error was 0.41 eV (46% of the mean size) in rev-vdW-DF2, 0.50 (55%) in r²SCAN+rVV10, 0.35 (39%) in optB88-vdW and 0.16 (18%) in RPBE. On average rev-vdW-DF2 put the 7 from the gas 0.56 eV (77%) too low, the 5 splittings on the surface 0.29 eV (31%) too low and the 3 recombinations 0.28 eV (22%) too high. In rev-vdW-DF2, 29 differences between them of over 0.2 eV (0.87 on average) were 58% off, and 86% had the right sign. So rev-vdW-DF2 missed our pass mark (0.2 eV and 25%, with differences under 50% off and 85% right in sign). RPBE met it. Trends between faces are barely tested. No measured case had a halogen, a precursor or a large ligand, or was on Mo or a silicide.", "A random 162 steps were searched again on PET-MAD alone, about three times as hard and from another seed. In rev-vdW-DF2 its top was over 0.1 eV lower (about 14% of a typical barrier) in 24, and that much higher in 11. Only 10 of the lower ones were converged saddles that lead to the products, and those were at most 0.5 eV lower.", "As a test of the program alone, VASP made r²SCAN+rVV10 single points on the same structures for 1099 steps of smaller fragments without spin. Its barriers differed from our DFT code's by a mean 0.004 eV (0.6% of their mean size), and by at most 0.03."], "outcome": "The top is a saddle that was converged on DFT's forces, with a negative curvature along its mode. DFT relaxations from its two sides gave the structures before and after it. Those could stop at 0.05 eV/Å, so either may be a shelf and no true minimum.", "top_above_the_reactants_eV": {"rev-vdW-DF2": 0.25, "r²SCAN+rVV10": 0.28, "optB88-vdW": 0.22, "RPBE": 0.23, "range": "0.06 eV, 24% of their mean size (0.06 eV without RPBE)"}, "reaction_energy_eV": {"rev-vdW-DF2": -2.01, "r²SCAN+rVV10": -2.15, "optB88-vdW": -2.07, "RPBE": -2.25, "range": "0.24 eV, 11% of their mean size (0.14 eV without RPBE)", "signs": "agree"}, "rates": {"about": "By transition-state theory, at kT/h over the highest in free energy of the top and the two sides, with no tunnelling, diffusion or count of equivalent paths. Where two fragments meet, a constant is per site, and is to be multiplied by both coverages. The adsorbate's atoms vibrate harmonically on a rigid slab, with imaginary modes and those under 50 cm⁻¹ raised to that, which understates the entropy of what is loosely bound.", "°C": [200, 300, 400], "forward": {"rev-vdW-DF2_zero_point_change_to_the_top_eV": -0.06, "rev-vdW-DF2_prefactor_over_the_top_at_300_°C_per_s": "7.8e+12", "log10_rate_constant_per_s": {"rev-vdW-DF2": [10.9, 11.3, 11.6], "r²SCAN+rVV10": [10.6, 11.0, 11.3], "optB88-vdW": [11.2, 11.5, 11.8], "RPBE": [11.1, 11.4, 11.7], "range": [0.6, 0.5, 0.5], "range_without_RPBE": [0.6, 0.5, 0.5]}}, "backward": {"rev-vdW-DF2_zero_point_change_to_the_top_eV": -0.02, "rev-vdW-DF2_prefactor_over_the_top_at_300_°C_per_s": "4.3e+12", "log10_rate_constant_per_s": {"rev-vdW-DF2": [-11.2, -7.0, -4.1], "r²SCAN+rVV10": [-13.1, -8.5, -5.4], "optB88-vdW": [-11.6, -7.4, -4.4], "RPBE": [-13.6, -9.0, -5.8], "range": [2.4, 2.0, 1.7], "range_without_RPBE": [1.9, 1.5, 1.3]}}}, "in_rev-vdW-DF2": {"apart": {"NH2N*": "N to 4 Ru; N to 1 Ru", "NH2*": "N to 2 Ru", "N*": "N to 3 Ru"}, "along_the_path": {"before": {"eV_against_the_top_on_the_structures_mesh": -0.22, "parting_N1–N2_Å": 1.45, "bonded": "N to 3 Ru; N to 1 Ru"}, "top": {"eV_against_the_top_on_the_structures_mesh": 0.0, "parting_N1–N2_Å": 1.78, "bonded": "N to 3 Ru; N to 1 Ru"}, "after": {"eV_against_the_top_on_the_structures_mesh": -1.96, "parting_N1–N2_Å": 3.05, "bonded": "N to 3 Ru; N to 2 Ru"}}, "at_the_top": {"bonds_to_the_slab_Å": {"N1–Ru(s)": [1.96, 1.99, 2.0], "N2–Ru(s)": [2.1]}, "own_bonds_Å": {"N1–N2": 1.78, "N2–H3": 1.03, "N2–H4": 1.03}, "bader_charge_e": -0.78, "bader_charges_e": {"N1": -0.73, "N2": -0.81, "H3": 0.37, "H4": 0.38}, "work_function_eV": {"clean": 4.87, "with_it": 4.56}, "d_band_centre_of_the_bonded_atoms_when_clean_eV": -1.48, "largest_move_of_a_slab_atom_Å": 0.12, "wavenumbers_cm-1": "456i 158 365 412 449 501 570 787 881 1463 3276 3383", "structure_Å": "N1 0.00 0.00 -0.11; N2 1.04 0.69 1.16; H3 1.22 -0.10 1.80; H4 0.38 1.34 1.60; Ru(s) 0.26 1.39 -1.50; Ru(s) 0.57 -1.38 -1.43; Ru(s) -1.87 -0.25 -0.66; Ru(s) 2.50 1.53 -0.08"}}, "run_times": ["a search for a fragment's poses with the learned potential PET-MAD (84 atoms): 241 s on 16 vCPUs (AMD EPYC).", "a search for a step's saddles with the learned potential PET-MAD (84 atoms): 869 s on 16 vCPUs (AMD EPYC).", "rev-vdW-DF2 search for a saddle and its ends in our DFT code, with the learned potential PET-MAD choosing the steps, 2 runs (84 atoms): 451 to 2,050 s each on 16 vCPUs (AMD EPYC, Intel Xeon).", "rev-vdW-DF2 relaxation of a slab in our DFT code (80 atoms): 45 s on 16 vCPUs (AMD EPYC).", "rev-vdW-DF2 single point on a slab in our DFT code, with a search for lower electronic states, 3 runs (80 to 84 atoms): 29 to 827 s each on 16 vCPUs (AMD EPYC, Intel Xeon).", "r²SCAN+rVV10 single point on a slab in our DFT code, with a search for lower electronic states, 2 runs (80 to 84 atoms): 156 to 210 s each on 16 vCPUs (AMD EPYC).", "optB88-vdW single point on a slab in our DFT code, with a search for lower electronic states, 2 runs (80 to 84 atoms): 54 to 122 s each on 16 vCPUs (AMD EPYC, Intel Xeon).", "RPBE single point on a slab in our DFT code, with a search for lower electronic states, 2 runs (80 to 84 atoms): 37 to 52 s each on 16 vCPUs (AMD EPYC).", "searches for saddles and their ends with a learned potential, and not DFT (84 atoms): 15 s on one shared H100.", "rev-vdW-DF2 force constants of an adsorbate by finite differences in our DFT code (84 atoms): 414 s on 16 vCPUs (AMD EPYC)."]}